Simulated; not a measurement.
{"formula": "V4C2P", "space_group": "Cmcm", "property": "Bader charges", "method": {"name": "r²SCAN, with Bader's analysis of the density", "program": "our DFT code", "known_error": "In our tests on over 100 crystals, our DFT code's and VASP's mean charges of an element differed by 0.01 e in the median, and by about 0.3 e at most, in perchlorates, where our DFT code's match a calculation with all the electrons."}, "notes": ["Sites are numbered by element in the order of the structure's list, and are given only where an element's atoms differ by 0.05 e or more.", "A Bader charge is not an oxidation state: in a salt it's usually smaller, and in an alloy it also counts how the atoms share the space.", "Our own script averages the atoms' charges, and gives any maximum of the density on a bond between two like atoms of a non-metal or metalloid to those atoms.", "Electrons between the atoms, as in an electride, count as an atom's unless the density has a maximum there."], "structure": {"cell": {"a": 3.063, "b": 9.691, "c": 10.055}, "sites": [["V", "4a", 0, 0, 0], ["V", "4c", 0, 0.4304, 0.25], ["V", "8f", 0, 0.2643, 0.6109], ["C", "8f", 0, 0.3648, 0.0616], ["P", "4c", 0, 0.1102, 0.25]], "relaxed_in": "r²SCAN", "starting_structure": "a calculated one from the Alexandria database"}, "values": {"mean_charges_e": {"V": 1.26, "C": -1.77, "P": -1.51}, "charges_of_unlike_sites_e": {"V1": 1.42, "V2": 1.14, "V3": 1.24}, "mean_basin_volumes_Å3": {"V": 8.9, "C": 10.8, "P": 17.3}}, "ground_state": {"method": "r²SCAN", "program": "our DFT code", "energy_above_hull_meV_per_atom": 37, "magnetic_order": "none"}, "run_times": {"this_property": ["Our DFT code, r²SCAN single point with Bader charges (14 atoms, 640 k-points): 15 s on 16 vCPUs (AMD EPYC)."]}}